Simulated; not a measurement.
{"formula": "HoPO4", "space_group": "I4_1/amd", "property": "refractive index and optical absorption", "method": {"name": "r²SCAN by independent particles, moved to HSE06's gap, without excitons, local fields, phonons or spin–orbit coupling", "program": "our DFT code"}, "notes": ["The 4f electrons of Ho are held in the core, so every transition from or to them is missing, and the real crystal can absorb light below these onsets.", "The onsets share the error of HSE06's gap. In our tests on 19 crystals other than halides to which it gave over 6 eV, HSE06 missed the measured gap, mostly an edge of absorption, by 0.65 eV on average, and was usually too narrow.", "The remaining notes are on the crystal's structure and ground state.", "Ho is calculated as trivalent, with its 4f electrons held in the core, so their moment and levels are left out. Its PAW file is pslibrary's, regenerated with an added f projector that was set by agreement with VASP.", "The gap in r²SCAN is usually too narrow, but the 4f levels that are left out, above all Pr's and Tb's, can really lie inside a wide gap, and make the real one narrower still."], "caution": "The crystal's structure or ground state is in some doubt; see the notes after the results.", "structure": {"origin_choice": 2, "cell": {"a": 6.862, "c": 5.993}, "sites": [["Ho", "4a", 0, 0.75, 0.125], ["P", "4b", 0, 0.25, 0.375], ["O", "16h", 0, 0.0746, 0.2146]], "relaxed_in": "r²SCAN", "starting_structure": "a measured one from the Crystallography Open Database"}, "values": {"refractive_index_at_long_wavelengths": 1.73, "electronic_permittivity": 3.0, "refractive_index_at_589_nm": 1.75, "refractive_index_at_589_nm_by_polarisation": {"across c": 1.72, "along c": 1.8}, "birefringence_at_long_wavelengths": 0.071, "birefringence_at_589_nm": 0.073, "abbe_number": 75, "onset_of_direct_absorption_at_1_per_μm_eV": 8.23, "onset_above_band_gap_eV": 0.17, "onset_of_direct_absorption_at_10_per_μm_eV": 8.41, "direct_absorption_at_589_nm_per_μm": 0, "efficiency_of_an_ideal_solar_cell_0.5_μm_thick_by_direct_absorption_percent": 0.0}, "ground_state": {"method": "r²SCAN", "program": "our DFT code", "energy_above_hull_meV_per_atom": 0, "magnetic_order_without_4f_moments": "none"}, "notes_on_the_results": {"notes": ["Every transition is moved up by 1.14 eV, which makes the least direct gap 8.06 eV, as in HSE06. That is also its band gap.", "The transition across r²SCAN's least direct gap, at Γ, is forbidden or nearly so: its Kane energy 2|p|²/m is under 0.01 eV. The first transition at that point whose mean Kane energy is 1 eV or more lies 0.75 eV higher.", "Some polarisation reaches 1 per μm at 8.22 eV, and at 8.38 eV all of them do, a spread of 0.15 eV. By axis, it is first reached at 8.22 eV across c and 8.38 eV along c.", "Up to 15 eV, the mean ε₂, smoothed, has peaks of 2.0 at 8.7 eV, 4.6 at 10.5 eV, 4.3 at 11.2 eV and 4.0 at 12.4 eV.", "The remaining notes are on the crystal's structure and ground state.", "Learned potentials relaxed some other structures of this formula and put them higher, and DFT didn't calculate them, so one may still be lower."], "on_the_method": {"known_error": "We have no test with 4f electrons held in the core, and in our tests on 54 other crystals with direct gaps over 1.2 eV, it missed the refractive index measured below the gap by 3% on average."}}, "run_times": {"this_property": ["Our DFT code, HSE06 single point with band energies (12 atoms, 32 k-points, bands at 1 k-point): 15 s on 16 vCPUs (AMD EPYC).", "Our DFT code, r²SCAN single point with independent-particle optics, 2 runs (12 atoms, 5×5×5 k-mesh): 9 s (1 k-point for the optics, 36 empty bands) and 56 s (47 empty bands) on 4 vCPUs (AMD EPYC).", "Together these used 8.3 vCPU-minutes."]}}